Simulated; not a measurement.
{"formula": "Rb4Y3PuSe8", "space_group": "R-3m", "property": "band gap", "method": {"name": "HSE06, without phonons or spin–orbit coupling", "program": "dft", "known_error": "We have no test on such magnets, and in our tests on four magnetic dioxides of actinides HSE06 missed the measured gap by 0.3 eV on average."}, "notes": ["Whether the gap is direct is left open, since the calculated cell is nearly 4 copies of a smaller one, whose bands it folds together.", "Spin–orbit coupling, which is left out, splits a partly filled f shell, and may change this gap markedly.", "The remaining notes are on the crystal's structure and ground state.", "A partly filled 5f shell has several states in r²SCAN, and a calculation can end in one that is up to 0.1 eV per atom above the lowest, with another gap and another ranking of the magnetic orders.", "r²SCAN puts the filled 5f levels of plutonium too high and the empty ones too low, so the real gap may be much wider than r²SCAN's.", "r²SCAN+rVV10 can choose the wrong magnetic order, or give one to a crystal that really has none."], "caution": "The crystal's structure or ground state is in some doubt; see the notes after the results.", "values": {"band_gap_eV": 2.26, "gap_type": null, "least_direct_gap_eV": null, "band_gap_with_spin_orbit_eV": null}, "structure": {"cell": {"a": 8.463, "c": 23.649}, "sites": [["Rb", "3a", 0, 0, 0], ["Rb", "9e", 0.5, 0, 0], ["Y", "9d", 0.5, 0, 0.5], ["Pu", "3b", 0, 0, 0.5], ["Se", "6c", 0, 0, 0.2325], ["Se", "18h", 0.1642, 0.8358, 0.1006]], "relaxed_in": "r²SCAN+rVV10", "starting_structure": "a calculated one from the Alexandria database"}, "ground_state": {"method": "r²SCAN+rVV10", "program": "dft", "energy_above_hull_meV_per_atom": 0, "band_gap_eV": 0.94, "band_gap_with_spin_orbit_eV": 0.82, "magnetic_order": "ferromagnetic", "kind_of_order_is_decided_in_this_method": false}, "notes_on_the_results": {"notes": ["HSE06 with spin–orbit coupling isn't set up here for magnets. The change that the coupling makes in r²SCAN+rVV10 would leave a gap of 2.14 eV, but what it does to this partly filled shell there needn't hold in HSE06.", "The remaining notes are on the crystal's structure and ground state.", "The ground state's moments on plutonium are the spins alone, without the orbital moments that spin–orbit coupling brings. The real moments on plutonium, and their order, may be quite different, or they may vanish.", "The magnetic order is undecided, since the lowest states are too close to rank with confidence."]}, "run_times": {"this_property": ["HSE06 single point with band energies, 2 runs (16 atoms, 16 k-points, bands at 5 k-points, spin-polarised): 6.5 to 13 min each on 16 vCPUs.", "PBEsol+U single point, 2 runs (16 atoms, 9 k-points, spin-polarised): 29 to 65 s each on 4 vCPUs (Intel Xeon).", "PBEsol+U single point (16 atoms, 9 k-points, spin-polarised): 35 s on 16 vCPUs (Intel Xeon).", "PBEsol+U search for the lowest filling of the orbitals (16 atoms, 9 k-points, spin-polarised, light settings): 2.4 min on 4 vCPUs (Intel Xeon).", "Together these used 5.5 vCPU-hours."]}}